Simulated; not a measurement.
{"formula": "BaSrNiWO6", "space_group": "F-43m", "property": "lattice thermal conductivity", "of": {"temperature_K": 300}, "method": {"name": "the phonons' Boltzmann equation with three-phonon, four-phonon and isotope scattering but none by spins, and wave-like tunnelling between branches, on forces from r²SCAN+U", "program": "The DFT code, phono3py 4.13 and FourPhonon 1.3, with our own scripts for the force constants", "known_error": "In our test of r²SCAN near 300 K on 44 crystals that are bonded in three dimensions, it lay typically 13% above single crystals' measured values and 50% above polycrystals', and one in ten was off by a factor of 2. None of those was a metal or a magnet, or held hydrogen."}, "notes": ["Ba and Sr are ordered here on sites with like surroundings, over which a real sample may mix them at random. The conductivity is the ordered model's. Scattering by disorder is left out, so the disordered alloy's may be several times lower, above all where it mixes unlike masses.", "The conductivity is a mean over directions, for the perfect lattice as it is at 0 K, whether or not that survives to this temperature.", "The force constants were fitted to the forces in 34 randomly displaced supercells, with Born charges found by perturbation theory with PBEsol+U, on the crystal as relaxed in that, with a U of 6.2 eV on Ni and 6.2 eV on W.", "The strongest bonds set the cubic forces' share, which says little of a loosely held atom.", "The carriers' medians are weighted by the heat that each mode carries, and that of the free path needn't be the product of the other two. These medians follow whichever modes still carry the heat, so more scattering can raise them.", "Branches are counted from the lowest at each wavevector.", "The phonons' mesh has 729 wavevectors, and a listed mode's share of the heat is that of all its equivalent wavevectors together. The modes nearest Γ also stand for the longer waves that the mesh misses, so their shares, and those of the lowest frequencies, depend on the mesh. The four-phonon rates are sampled at random, so the lifetime and share of a mode that is scattered mostly that way can be far off.", "Tunnelling between branches is in the conductivity, and is left out of the shares of the heat and of the medians.", "The heat capacity and the diffusivity too are the vibrations' alone.", "Wavevectors q are in the reciprocal axes of the conventional cell.", "The values leave out spin–orbit coupling.", "The remaining notes are on the crystal's structure and ground state.", "In our tests on oxides of divalent Mn or Ni, the gap in r²SCAN with a U was mostly too narrow, by up to 1.8 eV.", "r²SCAN+U can choose the wrong magnetic order, or give one to a crystal that really has none."], "caution": "Some of these results are doubtful; see the notes after them.", "values": {"conductivity_W_per_m_K": 2.2, "isotopically_pure_conductivity_W_per_m_K": 2.3, "conductivity_in_100_nm_grains_W_per_m_K": 2.1, "frequency_below_which_heat_is_carried_in_100_nm_grains_cm-1": {"50%": 115, "90%": 395}, "percent_of_heat_by_the_lowest_three_branches_in_100_nm_grains": 34, "lattice_thermal_diffusivity_mm2_per_s": 0.86, "isochoric_heat_capacity_MJ_per_m3_K": 2.6, "heat_carriers": {"median_free_path_nm": 2.4, "median_speed_km_per_s": 2.4, "median_lifetime_ps": 1.2, "percent_of_heat_capacity_that_carries_half_the_heat": 5.5}, "frequency_below_which_heat_is_carried_cm-1": {"50%": 108, "90%": 360}, "percent_of_heat_by_frequency_cm-1": {"0 to 50": 24, "50 to 100": 25, "100 to 150": 17, "150 to 200": 8, "200 to 250": 3, "250 to 300": 4, "300 to 350": 7, "350 to 400": 3, "400 to 450": 4, "450 to 500": 0, "over 500": 5}, "percent_of_heat_by_branch": {"1": 12, "2": 18, "3": 7, "4": 8, "5": 2, "6": 7, "7 to 30": 46}, "modes_that_carry_the_most_heat": [{"branch": 3, "at": "q = (1/9, 1/9, 1/9)", "equivalent_wavevectors": 8, "frequency_cm-1": 48, "speed_km_per_s": 5.8, "lifetime_ps": 3.6, "percent_of_heat": 4.3}, {"branch": 2, "at": "q = (1/3, 1/9, 1/9)", "equivalent_wavevectors": 24, "frequency_cm-1": 48, "speed_km_per_s": 2.8, "lifetime_ps": 7.5, "percent_of_heat": 4.3}, {"branch": 4, "at": "q = (1/3, 1/9, 1/9)", "equivalent_wavevectors": 24, "frequency_cm-1": 84, "speed_km_per_s": 4.6, "lifetime_ps": 2.2, "percent_of_heat": 3.6}, {"branch": 4, "at": "q = (2/9, 0, 0)", "equivalent_wavevectors": 6, "frequency_cm-1": 52, "speed_km_per_s": 5.4, "lifetime_ps": 4.6, "percent_of_heat": 3.3}, {"branch": 2, "at": "q = (2/9, 2/9, 0)", "equivalent_wavevectors": 12, "frequency_cm-1": 44, "speed_km_per_s": 3.1, "lifetime_ps": 8.0, "percent_of_heat": 3.1}, {"branch": 1, "at": "q = (2/9, 0, 0)", "equivalent_wavevectors": 6, "frequency_cm-1": 31, "speed_km_per_s": 3.1, "lifetime_ps": 9.3, "percent_of_heat": 2.2}, {"branch": 2, "at": "q = (2/9, 0, 0)", "equivalent_wavevectors": 6, "frequency_cm-1": 31, "speed_km_per_s": 3.1, "lifetime_ps": 9.3, "percent_of_heat": 2.2}, {"branch": 1, "at": "q = (1/9, 1/9, 1/9)", "equivalent_wavevectors": 8, "frequency_cm-1": 25, "speed_km_per_s": 2.9, "lifetime_ps": 6.9, "percent_of_heat": 2.1}], "heat_capacity_weighted_anharmonic_linewidth_percent_of_frequency": 3.8, "that_linewidth_without_four_phonon_scattering_percent": 2.3, "cubic_forces_at_classical_thermal_displacements_percent_of_harmonic": 15, "four_phonon_percent_of_heat_carrying_phonons_scattering": 36, "tunnelling_percent_of_conductivity": 18}, "structure": {"cell": {"a": 7.997}, "sites": [["Ba", "4a", 0, 0, 0], ["Sr", "4b", 0.5, 0.5, 0.5], ["Ni", "4c", 0.25, 0.25, 0.25], ["W", "4d", 0.75, 0.75, 0.75], ["O", "24g", 0.5098, 0.25, 0.25]], "relaxed_in": "r²SCAN+U (U = 2.4 eV on Ni and 3 eV on W)", "starting_structure": "a calculated one from the Materials Project"}, "ground_state": {"method": "r²SCAN+U", "program": "dft", "energy_above_hull_meV_per_atom": 11, "magnetic_order": "antiferromagnetic"}, "notes_on_the_results": {"notes": ["The forces are those of the antiferromagnetic state that was calculated, at 0 K. Its spins then have less symmetry than the crystal, so the fit averages the force constants over their domains, and misses the harmonic forces by 1.3%. Heat that the spins carry is left out, and so is their scattering of phonons. That scattering would lower the lattice's part, above all where the spins are disordered. In our test at 300 K, MnF₂, MnO and MnTe, and NiO and Fe₂O₃ with a U, came out at 0.7 to 1.4 times their measured conductivities, but Cr₂O₃ at 3.4 times.", "The conductivity would be 76% higher without four-phonon scattering, and 2% lower in the relaxation-time approximation. The rise without four-phonon scattering is more than those collisions' share suggests, partly since it rests on modes with little other scattering, which are sampled coarsely.", "Our own correction for the longest sound waves, which phono3py's mesh samples poorly, gives 7% of the conductivity.", "The grains' walls are taken to scatter every phonon. The conductivity in grains includes 0.41 W/(m K) of tunnelling, which was calculated again with the walls' scattering added to the modes' widths.", "Tunnelling isn't calculated again for the mean values without four-phonon scattering and with one isotope of each element, but is held at 0.41 W/(m K).", "By the fitted force constants, the lowest optical mode at Γ is 35 cm⁻¹, with 100% of its kinetic energy on O; and the lowest mode of the waves that double the cell, at L, is 74 cm⁻¹, moving the atoms mostly across the wavevector, with 31% of its kinetic energy on Sr, 29% on W, 28% on Ba and 12% on O. Under 40 cm⁻¹ the fit can be off by tens of cm⁻¹, and can hide a weak instability. A mode can be low because its atoms are heavy, so these shares needn't show which atom is held most loosely. But a separate calculation by frozen waves gave 2 cm⁻¹ for the lowest optical mode at Γ. So at least one of the two calculations is off there, and the conductivity may be too.", "In its harmonic spectrum, by frozen waves, a mode at Γ or on the zone's boundary is too soft, beside the calculation's noise, to be sure of its frequency or that it's real."]}, "run_times": {"this_property": ["Drawing of randomly displaced supercells: 1 s on 4 vCPUs (AMD EPYC).", "r²SCAN+U single point, 26 runs (spin-polarised): from 18 s (60 atoms, 2×2×2 k-mesh) to 55 s (100 atoms, 6 k-points) on 16 vCPUs, summing to 17 min.", "r²SCAN+U single point, 9 runs (spin-polarised): from 50 s (60 atoms, 2×2×2 k-mesh) to 4.6 min (100 atoms, 2×2×2 k-mesh) on 4 vCPUs, summing to 18 min.", "r²SCAN+U single point, 3 runs (spin-polarised): from 4 s (80 atoms, 2×2×2 k-mesh) to 4 s (80 atoms, 6 k-points) on one H100 GPU, summing to 13 s.", "PBEsol+U single point, 2 runs (20 atoms, spin-polarised): 13 s (32 k-points) and 45 s (196 k-points) on 4 vCPUs.", "PBEsol+U relaxation (20 atoms, 32 k-points, spin-polarised, 5 steps): 16 s on 4 vCPUs (Intel Xeon 6975P-C).", "PBEsol+U single point with band energies (20 atoms, 196 k-points, bands at 47 k-points, spin-polarised): 22 s on 16 vCPUs (AMD EPYC).", "PBEsol+U single point with band energies, 2 runs (20 atoms, 196 k-points, spin-polarised): 96 s (bands at 19 k-points) and 2.2 min (bands at 21 k-points) on 4 vCPUs (Intel Xeon).", "PBEsol+U DFPT permittivity and Born charges with their ground state (20 atoms, 32 k-points, 144-point k-mesh for the field's response in a reduced basis, spin-polarised): 87 s on one H100 GPU.", "phono3py and FourPhonon, phonon Boltzmann transport with three-phonon scattering and randomly sampled four-phonon processes, after a fit of force constants to given forces (10 atoms, 729 three-phonon q-points): 93 s on 16 vCPUs (AMD EPYC).", "Together these used 6.5 vCPU-hours and 99 s of an H100."]}}